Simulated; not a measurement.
{"material": "amorphous SiO₂/largely crystalline HfO₂ with an oxide layer of 50% La and 50% Nb, at 10.9×10¹⁴ cations/cm²", "family": "thinner and thicker dipole layers between amorphous silica and largely crystalline hafnia", "design": {"dopant": "La", "codopant": "Nb", "share": 50, "cations": 12}, "added_cations_1e14_per_cm2": {"La": 5.44, "Nb": 5.44}, "method": "Learned potentials made this structure. NEP89 quenched the two films, and PET-MAD relaxed them, and then, with every mass set to 25 u, melted the middle of the stack at 5000 K, held it at 3200 K for 4.5 ps, cooled it to 1400 K in 9 ps and then to 100 K, and relaxed it. r²SCAN at 500 eV (PAW, Γ point, dipole correction) then relaxed it for up to 12 steps, towards 0.12 eV/Å. Atoms tagged 0 stayed where the potentials put them, and those tagged 2 moved as one body. The undoped stacks' and crystalline oxides' values were calculated beforehand in the DFT code, with the same PAW files. A threshold shift is the vacuum step of a blank, which is the same stack with a layer of HfO₂, less this stack's. The blank's layer has as many cations as this one. What HSE06 adds to the blank is taken from a blank with eight. No cell was tested for whether bonds still join the silica to the hafnia.", "check_against_measurements": "At this dose the method failed its check. With La, Al and Y, mean shifts from the blank were 0.37 V off, where predicting no shift gives 0.29, though the three came out in the measured order. From the stack with no layer, which wasn't the check's zero, they were 0.20 V off. The measured values were interpolated or scaled from other doses, and the other elements and quantities are unchecked at this one. Measured with La alone, in other stacks: −55 mV for each 10¹⁴/cm² (Suarez-Segovia et al., IEEE Electron Device Letters), and −0.35 V from a cap of unknown dose (Sato et al., VLSI Symposium 2008). No measured shift was compared for Nb.", "limits": "There is no silicon channel, gate metal or fixed charge, and the layer was put at the interface by hand. The potentials have no explicit long-range electrostatics. PET-MAD's energies favour large dipoles more than r²SCAN's do, so it probably exaggerates differences between layers. The slab's free faces can set its gap. The melt's height is fixed by an assumed volume for each oxide, which the added thickness mostly repeats.", "note": "This is one small glass. Its step scatters from glass to glass by 0.6 to 1.2 V, depending on the layer, so only the mean of many is a prediction. A state's shares are as the DFT code divides it among the atoms, and another division would give other shares.", "zero_of_the_shifts": "The blank only adds HfO₂ to HfO₂, which should shift nothing, yet its vacuum step lies 0.41 ± 0.05 V from that of the stack with no layer, for an unknown cause. So the zero of these shifts is unsure by about that much, and those from the blank were mostly more negative than the measured ones.", "threshold_shift_of_all_cells_V": {"mean": -0.447, "standard_error": 0.075, "cells": 128, "mean_from_the_stack_with_no_layer": -0.037}, "r2SCAN": {"vacuum_step_hafnia_less_silica_eV": -2.265, "slab_gap_eV": 2.728, "highest_filled_state_shares": {"O": 0.95, "Si": 0.03, "Hf": 0.0, "La": 0.02, "Nb": 0.0}, "lowest_empty_state_shares": {"O": 0.34, "Si": 0.0, "Hf": 0.04, "La": 0.0, "Nb": 0.61}, "threshold_shift_V": 0.434, "largest_force_left_eV_per_angstrom": 1.037, "dopants": {"La": {"effective_coordination_number": 5.61, "oxygen_bond_angstrom": 2.467, "share_of_its_oxygens_on_Si": 0.4, "share_of_its_oxygens_on_Hf": 0.4}, "Nb": {"effective_coordination_number": 4.5, "oxygen_bond_angstrom": 1.907, "share_of_its_oxygens_on_Si": 0.15, "share_of_its_oxygens_on_Hf": 0.58}}, "Si_O_Si_bridges": 42, "oxygens_on_one_Si": 13, "O_O_bonds": 0}, "structure_from_the_learned_potentials": {"cell_angstrom": [10.5, 10.5, 31.0], "elements": "O Si O Si O O O Si Si Si Si O O O O O O O Si O O O O O O O O Si Si O O O Si Si Si Si O O O O O Si O Si Si O O Si O O O Si Si Si O O Si O O O O O O O O O O Si Si O O Si O O O Hf Hf O O O O Hf Hf O O Hf O O O Hf Hf O Hf O O O O O O Hf Hf Hf O Hf Hf O O O O O O O O O Hf Hf Hf O O O O Hf Hf O O O Hf O O Hf O Hf Hf O Hf O O O O Hf O O O O La O Nb La O O O O O O O O Nb O O O O La O Nb Nb O La O O Nb O Nb O O La O O La O O", "tags": "000111001000100001110011001000101100001100001110000111111100111110111110122111221122221221111121112222111211111111122221222222111121212122122222111111111111111111111111111111111111", "positions_angstrom": [[5.39, 8.342, 5.74], [2.246, 3.444, 5.824], [2.34, 6.485, 7.808], [2.955, 7.624, 11.687], [8.844, 5.272, 10.493], [6.67, 8.722, 12.264], [1.194, 2.421, 5.107], [0.856, 8.887, 6.323], [7.568, 4.411, 10.018], [4.861, 2.137, 6.439], [2.404, 6.354, 6.179], [0.125, 1.775, 7.432], [9.851, 9.941, 10.184], [1.341, 10.381, 5.885], [5.27, 7.155, 8.056], [6.27, 3.005, 6.451], [5.158, 4.375, 8.299], [3.745, 6.204, 11.472], [3.574, 3.898, 14.237], [0.737, 7.451, 15.252], [3.773, 2.955, 5.532], [7.704, 4.504, 8.335], [6.964, 1.84, 12.527], [4.485, 4.052, 12.814], [3.962, 6.274, 5.81], [1.108, 8.76, 7.92], [2.296, 7.924, 10.22], [6.443, 4.4, 7.304], [5.823, 9.786, 6.354], [7.312, 9.922, 5.765], [7.416, 0.398, 10.184], [1.628, 7.661, 5.584], [5.051, 5.347, 11.94], [6.607, 1.617, 10.908], [0.986, 2.712, 8.412], [5.941, 8.342, 8.912], [6.418, 5.698, 6.311], [5.719, 9.681, 7.983], [1.719, 0.056, 11.505], [3.141, 8.518, 15.541], [4.353, 1.982, 7.99], [0.433, 1.247, 5.928], [5.031, 0.62, 5.88], [8.786, 10.09, 6.318], [0.428, 0.559, 10.731], [5.09, 8.496, 10.224], [3.948, 8.775, 12.318], [1.553, 7.498, 8.822], [9.752, 8.802, 6.055], [9.444, 0.815, 5.466], [1.853, 4.984, 5.489], [1.794, 8.436, 14.503], [10.438, 5.2, 10.079], [6.595, 7.591, 13.416], [2.4, 2.849, 13.779], [10.051, 1.478, 11.818], [5.298, 9.32, 11.595], [5.351, 2.448, 10.263], [0.121, 3.906, 9.059], [8.699, 10.322, 7.933], [7.552, 8.431, 9.313], [6.188, 5.019, 10.791], [4.348, 3.462, 15.599], [0.276, 6.594, 9.293], [3.11, 3.419, 9.954], [2.088, 3.343, 7.423], [0.723, 5.151, 11.495], [8.393, 9.864, 9.431], [4.419, 3.162, 9.104], [7.76, 2.875, 10.502], [5.278, 0.41, 11.459], [5.295, 6.881, 6.454], [6.387, 0.244, 16.289], [7.841, 0.58, 25.889], [7.512, 9.33, 24.076], [4.72, 5.869, 21.744], [3.073, 9.236, 17.801], [0.896, 7.504, 22.157], [10.281, 0.584, 25.838], [4.984, 9.336, 23.88], [1.252, 9.93, 14.352], [2.43, 4.072, 20.003], [1.15, 4.08, 24.365], [2.59, 4.078, 25.891], [5.031, 7.584, 25.838], [8.986, 5.83, 25.465], [8.794, 4.052, 22.214], [7.84, 4.08, 25.893], [2.263, 2.33, 24.077], [10.173, 2.416, 21.779], [7.43, 7.398, 20.47], [0.791, 9.356, 20.291], [4.719, 2.317, 21.692], [6.503, 0.564, 19.006], [2.591, 0.579, 25.891], [8.77, 10.419, 17.637], [3.57, 7.689, 21.86], [1.026, 2.357, 20.23], [7.513, 2.331, 24.078], [3.735, 5.829, 25.466], [3.736, 9.328, 25.465], [6.4, 4.081, 24.366], [6.164, 2.699, 20.259], [10.142, 5.781, 21.756], [9.924, 9.367, 21.771], [2.263, 9.33, 24.076], [3.216, 4.106, 18.197], [6.109, 7.57, 22.228], [6.212, 5.666, 20.354], [0.848, 4.094, 22.239], [8.948, 0.727, 22.037], [6.137, 4.106, 22.29], [8.761, 1.171, 14.589], [3.47, 5.944, 20.134], [2.138, 0.601, 20.592], [1.149, 0.58, 24.365], [8.986, 2.33, 25.466], [10.281, 4.085, 25.835], [10.235, 2.337, 23.881], [0.956, 5.726, 20.183], [7.841, 7.58, 25.89], [1.15, 7.58, 24.363], [8.986, 9.33, 25.465], [2.59, 7.578, 25.889], [10.234, 9.339, 23.879], [10.234, 5.838, 23.879], [4.807, 9.227, 21.605], [10.36, 2.13, 16.589], [6.211, 0.594, 21.993], [2.094, 7.47, 20.392], [2.263, 5.828, 24.076], [6.877, 9.312, 17.993], [6.4, 7.58, 24.365], [0.929, 0.635, 22.222], [6.4, 0.579, 24.364], [9.225, 3.804, 13.53], [7.513, 5.829, 24.079], [10.282, 7.585, 25.836], [3.305, 9.478, 19.842], [3.736, 2.329, 25.467], [4.985, 2.335, 23.882], [5.03, 4.084, 25.838], [5.031, 0.581, 25.837], [4.984, 5.838, 23.881], [3.817, 5.883, 16.757], [8.927, 7.559, 21.829], [8.683, 1.45, 16.537], [5.19, 2.341, 17.633], [7.969, 6.934, 14.0], [8.017, 7.721, 18.622], [3.527, 2.093, 19.992], [5.744, 6.29, 13.039], [8.659, 5.543, 20.246], [5.898, 8.709, 19.968], [1.144, 1.62, 9.665], [3.792, 0.508, 16.911], [4.946, 9.856, 15.444], [9.243, 5.999, 16.512], [7.481, 2.682, 17.159], [4.204, 0.44, 14.249], [8.622, 2.483, 20.26], [10.226, 8.282, 17.347], [1.925, 7.582, 13.008], [7.689, 6.651, 15.925], [8.76, 2.154, 12.993], [2.82, 5.298, 14.644], [0.543, 5.462, 13.678], [8.294, 9.602, 20.393], [3.661, 0.497, 21.943], [7.529, 0.858, 20.578], [5.036, 8.655, 17.318], [7.482, 4.13, 20.842], [2.129, 7.502, 18.267], [6.119, 5.854, 16.549], [3.194, 1.787, 11.671], [1.324, 10.014, 17.354], [7.929, 8.435, 16.314], [1.83, 1.184, 15.571], [5.828, 8.337, 14.637], [3.639, 4.03, 21.72]]}, "structure_after_r2SCAN": {"cell_angstrom": [10.5, 10.5, 31.0], "elements": "O Si O Si O O O Si Si Si Si O O O O O O O Si O O O O O O O O Si Si O O O Si Si Si Si O O O O O Si O Si Si O O Si O O O Si Si Si O O Si O O O O O O O O O O Si Si O O Si O O O Hf Hf O O O O Hf Hf O O Hf O O O Hf Hf O Hf O O O O O O Hf Hf Hf O Hf Hf O O O O O O O O O Hf Hf Hf O O O O Hf Hf O O O Hf O O Hf O Hf Hf O Hf O O O O Hf O O O O La O Nb La O O O O O O O O Nb O O O O La O Nb Nb O La O O Nb O Nb O O La O O La O O", "tags": "000111001000100001110011001000101100001100001110000111111100111110111110122111221122221221111121112222111211111111122221222222111121212122122222111111111111111111111111111111111111", "positions_angstrom": [[5.39, 8.342, 5.74], [2.246, 3.444, 5.824], [2.34, 6.485, 7.808], [2.99, 7.63, 11.657], [8.891, 5.316, 10.463], [6.7, 8.862, 12.137], [1.194, 2.421, 5.107], [0.856, 8.887, 6.323], [7.624, 4.453, 10.007], [4.861, 2.137, 6.439], [2.404, 6.354, 6.179], [0.125, 1.775, 7.432], [9.839, 9.94, 10.188], [1.341, 10.381, 5.885], [5.27, 7.155, 8.056], [6.27, 3.005, 6.451], [5.158, 4.375, 8.299], [3.783, 6.219, 11.434], [3.84, 3.836, 14.065], [1.202, 7.312, 15.427], [3.773, 2.955, 5.532], [7.704, 4.504, 8.335], [6.918, 1.737, 12.51], [4.689, 4.057, 12.657], [3.962, 6.274, 5.81], [1.108, 8.76, 7.92], [2.292, 7.941, 10.22], [6.443, 4.4, 7.304], [5.823, 9.786, 6.354], [7.312, 9.922, 5.765], [7.442, 0.484, 10.118], [1.628, 7.661, 5.584], [5.139, 5.41, 11.827], [6.549, 1.595, 10.906], [0.986, 2.712, 8.412], [5.941, 8.342, 8.912], [6.418, 5.698, 6.311], [5.719, 9.681, 7.983], [1.655, 0.036, 11.548], [3.58, 8.462, 15.435], [4.353, 1.982, 7.99], [0.433, 1.247, 5.928], [5.031, 0.62, 5.88], [8.786, 10.09, 6.318], [0.427, 0.562, 10.682], [5.046, 8.465, 10.197], [3.964, 8.804, 12.295], [1.553, 7.498, 8.822], [9.752, 8.802, 6.055], [9.444, 0.815, 5.466], [1.853, 4.984, 5.489], [2.13, 8.343, 14.566], [10.48, 5.212, 10.074], [6.824, 7.628, 13.172], [2.658, 2.764, 13.705], [10.12, 1.657, 11.621], [5.271, 9.353, 11.52], [5.406, 2.537, 10.222], [0.121, 3.906, 9.059], [8.699, 10.322, 7.933], [7.536, 8.453, 9.344], [6.243, 5.127, 10.661], [4.704, 3.368, 15.357], [0.279, 6.605, 9.28], [3.101, 3.441, 9.91], [2.088, 3.343, 7.423], [0.794, 5.15, 11.462], [8.387, 9.882, 9.428], [4.421, 3.176, 9.081], [7.79, 2.945, 10.651], [5.214, 0.425, 11.258], [5.295, 6.881, 6.454], [7.106, 0.239, 15.938], [8.553, 0.322, 25.486], [8.224, 9.072, 23.672], [5.421, 5.612, 21.346], [3.816, 9.055, 17.551], [1.597, 7.223, 21.808], [10.993, 0.327, 25.435], [5.696, 9.078, 23.476], [1.452, 9.816, 14.732], [3.043, 3.831, 19.694], [1.862, 3.822, 23.961], [3.302, 3.821, 25.488], [5.743, 7.327, 25.434], [9.698, 5.572, 25.061], [9.503, 3.8, 21.813], [8.552, 3.822, 25.49], [2.975, 2.072, 23.673], [10.848, 2.155, 21.373], [8.13, 7.12, 20.093], [1.384, 8.981, 19.92], [5.342, 2.015, 21.28], [7.1, 0.34, 18.697], [3.303, 0.321, 25.487], [9.345, 10.37, 17.336], [4.279, 7.399, 21.548], [1.655, 2.127, 19.811], [8.225, 2.073, 23.674], [4.447, 5.571, 25.062], [4.448, 9.07, 25.061], [7.112, 3.824, 23.962], [6.787, 2.496, 19.88], [10.824, 5.534, 21.361], [10.575, 9.142, 21.415], [2.975, 9.072, 23.673], [3.807, 3.882, 17.891], [6.818, 7.299, 21.836], [6.891, 5.412, 19.928], [1.569, 3.835, 21.828], [9.618, 0.512, 21.699], [6.867, 3.889, 21.902], [9.008, 1.392, 14.295], [4.145, 5.701, 19.768], [2.725, 0.321, 20.009], [1.861, 0.322, 23.962], [9.698, 2.073, 25.063], [10.993, 3.827, 25.431], [10.947, 2.079, 23.477], [1.624, 5.488, 19.808], [8.553, 7.322, 25.487], [1.862, 7.322, 23.959], [9.698, 9.072, 25.062], [3.302, 7.321, 25.485], [10.946, 9.081, 23.475], [10.946, 5.581, 23.476], [5.459, 8.973, 21.21], [10.819, 2.046, 16.304], [6.88, 0.355, 21.634], [2.791, 7.224, 20.07], [2.975, 5.571, 23.673], [7.597, 9.118, 17.662], [7.112, 7.322, 23.961], [1.621, 0.356, 21.756], [7.112, 0.322, 23.961], [9.144, 4.018, 13.184], [8.225, 5.571, 23.675], [10.994, 7.327, 25.432], [4.02, 9.101, 19.604], [4.448, 2.071, 25.063], [5.697, 2.078, 23.479], [5.742, 3.826, 25.434], [5.743, 0.324, 25.433], [5.696, 5.581, 23.477], [4.304, 5.728, 16.487], [9.616, 7.313, 21.451], [9.106, 1.432, 16.188], [5.764, 2.252, 17.426], [8.267, 6.968, 13.502], [8.889, 7.607, 18.342], [4.168, 1.833, 19.561], [5.861, 6.381, 12.889], [9.338, 5.297, 19.865], [6.614, 8.427, 19.581], [1.242, 1.558, 9.602], [4.505, 0.384, 16.65], [5.56, 9.918, 15.229], [9.57, 5.427, 15.543], [8.004, 2.658, 16.959], [4.646, 0.359, 14.023], [9.276, 2.23, 19.878], [10.898, 8.578, 17.307], [2.036, 7.588, 13.039], [8.151, 6.514, 15.415], [8.742, 2.371, 12.663], [3.101, 5.214, 14.535], [0.679, 5.402, 13.696], [8.969, 9.408, 20.043], [4.295, 0.236, 21.468], [8.186, 0.622, 20.208], [5.738, 8.631, 17.054], [8.157, 3.881, 20.45], [2.767, 7.372, 17.951], [6.625, 5.773, 16.199], [3.144, 1.769, 11.518], [2.222, 10.355, 17.91], [8.637, 8.214, 16.042], [2.382, 1.21, 15.579], [6.304, 8.228, 14.58], [4.346, 3.764, 21.332]]}, "run_times": ["melt and quench of 2 cells with the learned potential PET-MAD, 64 runs (180 atoms): 2,250 to 5,180 s each on 4 vCPUs (AMD EPYC, Intel Xeon).", "r²SCAN relaxation, 128 runs (180 atoms): 137 to 967 s each on 16 vCPUs (AMD EPYC, Intel Xeon).", "HSE06 single point, 4 runs (180 atoms): 591 to 1,078 s each on 16 vCPUs (AMD EPYC, Intel Xeon)."]}